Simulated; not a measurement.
{"formula": "InVO4", "space_group": "Cmcm", "property": "a calculation that gave no result", "of": {"calculation": "a search for hops in a learned potential", "settings": {"ion": "O", "by": "interstitial"}}, "method": {"name": "a search for hops in a learned potential, for the crystal as relaxed in r²SCAN", "program": "UPET 0.3.1, and the DFT code"}, "notes": ["The remaining notes are on the crystal's structure and ground state.", "In our tests on thirteen oxides of pentavalent V, the gap in r²SCAN was from 13% narrower than the measured one to 30% wider, and more often wider."], "structure": {"cell": {"a": 5.745, "b": 8.523, "c": 6.645}, "sites": [["In", "4a", 0, 0, 0], ["V", "4c", 0, 0.3599, 0.25], ["O", "8f", 0, 0.248, 0.0458], ["O", "8g", 0.2431, 0.9752, 0.25]], "relaxed_in": "r²SCAN", "starting_structure": "a measured one from the Crystallography Open Database"}, "ground_state": {"method": "r²SCAN", "program": "dft", "energy_above_hull_meV_per_atom": 0, "magnetic_order": "none"}, "notes_on_the_results": {"notes": ["No barrier is given for interstitial O, since the search in the learned potential failed to reach the saddle of a hop that may decide the barrier, and a second search, in PET-OMat, gave no sound path either. So DFT had no sound path to calculate. The search ran in the learned potential PET-MAD, in a supercell of 48 atoms that repeats every 8.8 Å, with the crystal's lattice held. The interstitial and its saddles were then relaxed again in a cell of 288 atoms (16.8 Å), whose energies are given. The potential has no notion of charge. The interstitial can rest in several forms. Form A is at (0.39, 0.05, 0.25), with 1 V at 1.85 Å and 1 O at 1.46 Å. Form B, which is 0.07 eV higher, is at (0.20, 0.53, 0.17), with 1 V at 2.01 Å, 1 In at 2.18 Å and 1 O at 1.47 Å. Form C, which is 0.07 eV higher, is a pair of O atoms 1.45 Å apart that share one O2 site. Form D, which is 0.10 eV higher, is at (0.04, 0.66, 0.03), with 1 V at 1.87 Å and 1 O at 1.45 Å. Energies are counted from the interstitial's lowest form. The interstitial's lowest hops are one from form B to form C, of 0.80 Å, with its saddle at 0.10 eV; one from form A to form C, in which the interstitial only turns in place, 2 atoms moving by 0.96 and 0.80 Å, at 0.12 eV; one from form C to form C, in which 3 atoms move together, by 2.30, 0.80 and 0.80 Å, at 1.35 eV; one from form A to form D, in which 2 atoms move together, by 3.07 and 0.94 Å, at 1.49 eV in the smaller cell; one from form A to form C, in which 3 atoms move together, by 3.18, 1.06 and 0.82 Å, at 1.53 eV in the smaller cell. A saddle that is given only for the smaller cell couldn't be followed into the larger. Of 40 candidate hops, 10 were followed to a saddle. As the potential relaxes them, without DFT, the hops that it followed to a saddle cross the crystal along a at 1.49 eV, which is at best an upper limit. That figure doesn't count as a value. As the potential relaxes it, a form of the interstitial has equivalent places 0.4 Å apart, which the search counts as one. No saddle was sought for the step between them, so if the path needs that step, the barrier may be higher. Halfway along, and roughly relaxed by the potential in the smaller cell, 3 hops whose saddles weren't reached lie at 0.10 eV, 0.12 eV and 0.59 eV. The search broke down there, so that is no result. Their bands had their highest images at 1.92 eV, 1.62 eV and 1.93 eV when given up, which is no result either. The search was then repeated with PET-OMat as the potential. As the potential relaxes them, without DFT, the hops that it followed to a saddle cross the crystal along a at 1.24 eV, which is at best an upper limit. That figure doesn't count as a value. As the potential relaxes it, a form of the interstitial has equivalent places 0.6 Å apart, which the search counts as one. No saddle was sought for the step between them, so if the path needs that step, the barrier may be higher. Halfway along, and roughly relaxed by the potential in the smaller cell, one hop whose saddle wasn't reached lies at 0.42 eV. The search broke down there, so that is no result. Every barrier, place, length and energy here, but the perfect crystal's, comes from structures that the learned potential relaxed and DFT didn't. Fixed settings of the search for hops, unless a run says otherwise: BFGS relaxes the defect's forms to 0.015 eV/Å or for 150 steps, whichever comes first. A band starts with 5 to 9 images between its ends, and has springs of 1 eV/Å² and the improved tangent. FIRE moves it to 0.3 eV/Å or for 25 steps, and then, with its top image climbing and looser limits for the others, to 0.04 eV/Å or for 80 steps. A band that passes a resting place is split there. A top image that hasn't settled is then moved on its own, by BFGS. A hop is given up if its ends relax to other places, if over 0.12 eV/Å is left on its top image, or if an atom jumps over 2.2 Å between images. In a larger cell BFGS relaxes each form and saddle to 0.01 eV/Å or for 110 steps, with a saddle kept from moving along its band. Any band still running 120 minutes into the search is stopped, and so is any relaxation at 180 minutes. Within one search, any second potential only recalculates the energies, with no atom moved, and its figures aren't given here."]}, "run_times": {"this_calculation": ["The learned potential PET-MAD, relaxations and nudged elastic bands for an interstitial's hops (49 atoms, at least 10 paths, minima and saddles relaxed again with 289 atoms): 97 min on 16 vCPUs (AMD EPYC).", "The learned potential PET-OMat, relaxations and nudged elastic bands for an interstitial's hops (49 atoms, at least 25 paths, minima and saddles relaxed again with 289 atoms): 45 min on 16 vCPUs (Intel Xeon).", "Together these used 38 vCPU-hours."]}}